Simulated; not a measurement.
{"formula": "Hg·NH3", "space_group": "Aem2", "property": "relaxed structure and formation energy", "method": {"name": "r²SCAN+rVV10", "program": "dft", "known_error": "On layered crystals in our tests, it missed measured formation enthalpies by 0.08 eV per atom and volumes by 1.9% on average. Its competing phases and elements may have used any of our builds. Put on one zero, their energies agreed within 0.13 meV per atom in nine of ten, but about one magnetic run in fifty ended in another state."}, "notes": ["The values with spin–orbit coupling rest on a further run, with no atom moved. All the others leave it out.", "The hull is built from a list of measured and predicted phases of these elements, in the same method. Most of those were relaxed by a learned potential and then loosely by DFT, which in a few left the potential's cell as it was.", "The states at the Fermi level are averaged over about 0.1 eV.", "The formation energy leaves out zero-point energy, which matters with so much hydrogen, and in our tests those of compounds rich in N–H bonds lay 0.06 to 0.19 eV per atom below their measured enthalpies.", "A label such as H1 counts that element's sites, in the structure's order.", "The formation energy is relative to solid Hg, N₂ molecules and H₂ molecules.", "Our list of phases has no other structure of this formula, so none was compared."], "caution": "Some of these results are doubtful; see the notes after them.", "values": {"formation_energy_eV_per_atom": -0.247, "energy_above_hull_meV_per_atom": 45, "cohesive_energy_eV_per_atom": 2.76, "band_gap_eV": 0.0, "states_at_fermi_level_per_eV_per_atom": 0.05, "unenhanced_sommerfeld_coefficient_mJ_per_K2_per_mol_of_atoms": 0.12, "density_g_per_cm3": 6.34, "volume_Å3_per_atom": 11.41, "magnetic_order": "none", "formation_energy_with_spin_orbit_eV_per_atom": -0.238, "band_gap_with_spin_orbit_eV": 0.0, "states_at_fermi_level_with_spin_orbit_per_eV_per_atom": 0.05, "dimensions_of_bonding": 2, "is_polar": true, "nearest_neighbours_Å": {"N–H": 1.02, "Hg–Hg": 3.2}, "neighbours": {"Hg": "6 Hg (4 at 3.20 and 2 at 3.34 Å)", "N": "3 H at 1.02 Å", "H1": "1 N at 1.02 Å, facing 1 N at 2.55 Å (N–H···N 141°)", "H2": "1 N at 1.02 Å, facing 1 N at 2.28 Å (N–H···N 148°)"}, "lowest_mixture_of_other_formulas": [{"formula": "NH3", "space_group": "P2_13", "share_of_atoms": 0.8, "formation_energy_eV_per_atom": -0.365, "structure_is_from": "the Materials Project"}, {"formula": "Hg", "share_of_atoms": 0.2}], "energy_above_that_mixture_meV_per_atom": 45}, "structure": {"cell": {"a": 11.291, "b": 4.837, "c": 4.177}, "sites": [["Hg", "4c", 0.1153, 0.25, 0], ["N", "4c", 0.3813, 0.25, 0.4246], ["H", "4c", 0.4703, 0.25, 0.4646], ["H", "8d", 0.3502, 0.0813, 0.5444]], "relaxed_in": "r²SCAN+rVV10", "before_relaxation": {"source": "a calculated one from the Alexandria database", "space_group": "Aem2", "cell": {"a": 10.94, "b": 5.702, "c": 4.822}, "sites": [["Hg", "4c", 0.1116, 0.25, 0], ["N", "4c", 0.4088, 0.25, 0.4781], ["H", "4c", 0.4695, 0.25, 0.3132], ["H", "8d", 0.3546, 0.1055, 0.4551]]}}, "notes_on_the_results": {"notes": ["DFT reaches this structure both by itself and after a learned potential has taken the relaxation's first steps. No distortion of lower symmetry was looked for, except any that an order of spins or orbitals brings, so the crystal may be unstable against one.", "The crystal's relaxation moved far from the starting structure.", "The strongest bonds, judged by their lengths, form layers and separate NH₃ groups, and the shortest contact between those is H–H at 2.19 Å. That joins two of one kind of part, and not parts of different kinds. Between atoms other than H it is N–N at 3.20 Å.", "No lower state came from starting with parallel spins.", "Its electrons could fill whole bands, but these overlap the next by at least 0.85 eV."]}, "run_times": {"relaxation_and_ground_state": ["The learned potential PET-MAD, first guess at the structure, which DFT may not use (10 atoms): 14 s on 4 vCPUs (AMD EPYC).", "r²SCAN+rVV10 single point, 6 runs (10 atoms): from 13 s (72 k-points, spin-polarised) to 27 s (400 k-points) on 4 vCPUs (Intel Xeon), summing to 1.8 min.", "r²SCAN+rVV10 relaxation, 4 runs (10 atoms): from 20 s (324 k-points, 11 steps) to 31 s (216 k-points, 20 steps) on 16 vCPUs (Intel Xeon), summing to 1.7 min.", "r²SCAN+rVV10 relaxation, 2 runs (10 atoms): 15 s (96 k-points, 6 steps) and 16 s (48 k-points, 7 steps) on 4 vCPUs (Intel Xeon).", "r²SCAN+rVV10 single point with band energies (10 atoms, 384 k-points, bands at 346 k-points): 15 s on 16 vCPUs (Intel Xeon).", "r²SCAN+rVV10 single point with density of states (10 atoms, 243 k-points, 1,944-point k-mesh for the density of states): 8 s on 16 vCPUs (Intel Xeon).", "r²SCAN+rVV10+SOC single point with density of states (10 atoms, 243 k-points, 1,944-point k-mesh for the density of states): 19 s on 16 vCPUs (Intel Xeon).", "Together these used 48 vCPU-minutes."]}}